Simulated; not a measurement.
{"formula": "DyIr2Si2", "space_group": "I4/mmm", "property": "orbital make-up of the electronic states", "method": {"name": "r²SCAN, with Löwdin's projections of the states", "program": "our DFT code", "known_error": "In our tests on 61 crystals, our DFT code and VASP agreed within 0.05 eV on a centre and 1 point on a share nine times in ten, but another choice of orbitals often changes a share by 10 to 60% of itself, and typically moves a centre by 0.1 eV, or by 0.3 for an early metal's d and 0.7 for a metal's p."}, "notes": ["Our DFT code projects the states on free atoms' orbitals, made orthogonal by Löwdin's method, and our own script averages over energy, so counts and shares are approximate.", "A shell's centre is the mean energy of the middle 80% of its filled states, over all its element's atoms, and its marks are the means around their 10% and 90% points. Its count includes its share of the bonds, so a formally empty shell has one too.", "Energies are from the Fermi level, and states are counted down to −12 eV, or −17 for Dy 5d and Si 3p. A shell may have gaps between its marks, so its centre is a mean and needn't be a level. Weight in a distant band can pull a mark far out, and the centre too.", "Densities of states are of both spins, and are converged to about 5%, except beside narrow peaks and in dips. Those at the Fermi level are averaged over about 0.1 eV, so beside a steep edge they take in its tail.", "The rest of the states lies in shells that aren't named, such as most elements' outer s, or in no orbital, as between the atoms. Most metals' empty p shells aren't projected on, so their neighbours' counts and shares take in part of that weight.", "The d shell of Dy is wide enough to take in part of the neighbours' states, so its weight in the filled states and at the Fermi level can be too high.", "These states are calculated without spin–orbit coupling, which would split Ir 5d.", "The remaining notes are on the crystal's structure and ground state.", "Dy is calculated as trivalent, with its 4f electrons held in the core, so their moment and levels are left out. Its PAW file is pslibrary's, regenerated with an added f projector that was set by agreement with VASP.", "The ground state's values with spin–orbit coupling are our DFT code's without it, plus the changes that VASP finds in r²SCAN, since our DFT code can't add it with our PAW files that hold 4f electrons in the core."], "caution": "The crystal's structure or ground state is in some doubt; see the notes after the results.", "structure": {"cell": {"a": 4.058, "c": 9.911}, "sites": [["Dy", "2a", 0, 0, 0], ["Ir", "4d", 0, 0.5, 0.25], ["Si", "4e", 0, 0, 0.3781]], "relaxed_in": "r²SCAN", "starting_structure": "a calculated one from the Materials Project"}, "values": {"filled_shells": {"Dy 5d": {"electrons_per_atom": 2.2, "centre_eV": -3.32, "lower_mark_eV": -8.6, "upper_mark_eV": -0.5}, "Ir 5d": {"electrons_per_atom": 8.1, "centre_eV": -3.87, "lower_mark_eV": -6.6, "upper_mark_eV": -1.7}, "Si 3p": {"electrons_per_atom": 2.8, "centre_eV": -4.71, "lower_mark_eV": -7.7, "upper_mark_eV": -1.6}}, "states_at_the_fermi_level_per_eV_per_atom": 0.36, "mean_states_per_eV_per_atom_in_ranges_from_the_fermi_level": {"−1.5 to 0 eV": 0.37, "−0.3 to 0 eV": 0.3, "0 to 0.3 eV": 0.29, "0 to 1.5 eV": 0.43}, "shares_at_the_fermi_level_percent": {"Ir 5d": 34, "Dy 5d": 32, "Si 3p": 21, "the rest": 13}, "states_at_the_fermi_level_per_eV_per_atom_of_its_element": {"Dy 5d": 0.57, "Ir 5d": 0.3, "Si 3p": 0.19}}, "ground_state": {"method": "r²SCAN", "program": "our DFT code", "energy_above_hull_meV_per_atom": 0, "magnetic_order_without_4f_moments": "none"}, "notes_on_the_results": {"notes": ["Within 1.5 eV of the Fermi level the density of states, per eV and atom and averaged over about 0.1 eV, is highest (0.76) at +1.30 eV. Within 1.5 eV of the Fermi level it is lowest (0.25) at +0.25 eV.", "The remaining notes are on the crystal's structure and ground state.", "Learned potentials relaxed some other structures of this formula and put them higher, and DFT didn't calculate them, so one may still be lower."]}, "run_times": {"this_property": ["Our DFT code, r²SCAN single point with density of states (5 atoms, 10×10×10 k-mesh, 18×18×18 k-mesh for the density of states): 32 s on 4 vCPUs (AMD EPYC)."]}}